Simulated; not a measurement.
{"formula": "Cs2NaScF6", "space_group": "Fm-3m", "property": "Bader charges", "method": {"name": "r²SCAN, with Bader's analysis of the density", "program": "our DFT code", "known_error": "In our tests on over 100 crystals, our DFT code's and VASP's mean charges of an element differed by 0.01 e in the median, and by about 0.3 e at most, in perchlorates, where our DFT code's match a calculation with all the electrons."}, "notes": ["A Bader charge is not an oxidation state: in a salt it's usually smaller, and in an alloy it also counts how the atoms share the space.", "Our own script averages the atoms' charges, and gives any maximum of the density on a bond between two like atoms of a non-metal or metalloid to those atoms.", "The remaining notes are on the crystal's structure and ground state.", "The gap of a halide in r²SCAN is typically 25 to 35% too narrow, by our tests."], "values": {"mean_charges_e": {"Cs": 0.91, "Na": 0.91, "Sc": 2.23, "F": -0.83}, "mean_basin_volumes_Å3": {"Cs": 31.3, "Na": 8.6, "Sc": 8.1, "F": 15.4}}, "structure": {"cell": {"a": 8.823}, "sites": [["Cs", "8c", 0.25, 0.25, 0.25], ["Na", "4a", 0, 0, 0], ["Sc", "4b", 0.5, 0.5, 0.5], ["F", "24e", 0.2697, 0, 0]], "relaxed_in": "r²SCAN", "starting_structure": "a calculated one from the Materials Project"}, "ground_state": {"method": "r²SCAN", "program": "our DFT code", "energy_above_hull_meV_per_atom": 0, "magnetic_order": "none"}, "run_times": {"this_property": ["Our DFT code, r²SCAN single point with Bader charges (10 atoms, 6×6×6 k-mesh): 5 s on 4 vCPUs (AMD EPYC)."]}}